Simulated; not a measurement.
{"material": "Cd₀.₅Mg₀.₅Te/InSb on InSb(110)", "family": "junctions between semiconductors of different families", "design": {"substrate": "InSb", "face": "110", "first": "Cd0.5Mg0.5Te", "second": "InSb"}, "junction": "Cd₀.₅Mg₀.₅Te/InSb on InSb(110)", "substrate": "InSb", "face": "110", "method": "VASP. Each layer is strained to the substrate's lattice and relaxed in r²SCAN+rVV10. Its band edges are HSE06's, plus the shift that spin–orbit coupling gives the valence edge in r²SCAN. A superlattice of the two, relaxed in r²SCAN, lines them up. An alloy's conduction edge is the centre of its lowest unfolded valley. Its valence edge comes from the centre of its cell's three top levels, split again by the standard three-band formula, with its parents' calculated splitting under this strain and the cell's own strength of spin–orbit coupling.", "check_against_measurements": {"summary": "Against 14 measured junctions between families, the barrier for holes missed by 0.38 eV on average and by up to 0.75. Ten have germanium or its tin alloy as one side, six of them from one laboratory, and all ten steps came out too large in size. Only two join a III–V to a II–VI, and both came out about 0.2 eV too small. The other two, with silicon and copper chloride, came out 0.6 eV too small, and silicon-rich layers were left out of these rules after that was seen. Ten were measured on (001), where the offset depends on the interface's make-up, and all were calculated on (110). Barriers for electrons missed by 0.34 on average, their changes were no better than predicting none, and the gaps weren't scored.", "properties": {"barrier for holes": {"bar": "missed, with values 0.38 eV off on average against a bar of 0.34, though its error in a change is 0.17 where predicting no change has 0.49", "least_change_taken_as_resolved": "0.65 eV"}}, "failed": {"barrier for electrons": "an error in a change of 0.34 eV, against a bar of 0.17 and 0.33 for predicting no change"}}, "limits": "The atoms are at rest and the interfaces abrupt. Each layer is taken as coherent and uniform, whether or not it could be grown so. This method's gaps are mostly too small, by up to about 0.3 eV in cubic III–V compounds, 0.5 in cubic II–VI ones and 0.9 in ZnO, so it can close a narrow gap that is really open. Real interfaces between families mix and dope each other, which is left out. Against the centre of the top levels in cells of 256 atoms, in r²SCAN without spin–orbit coupling, an alloy's valence edge was mostly within 0.04 eV, but up to 0.12 too low in alloys of very unlike anions, whose highest, partly localised level lay up to 0.18 above it. The small cell also mixes the valleys, so the conduction edge can lie 0.3 eV above the cell's lowest level, and is then uncertain by about 0.1.", "definition": "A barrier is the step in energy that a carrier meets in passing from the first layer into the second, as the mean of the superlattice's two interfaces. For electrons it is the second layer's conduction edge less the first's, and for holes the first layer's valence edge less the second's.", "barriers_eV": {"HSE06": {"electrons": -0.872, "holes": -1.097}, "HSE06 with spin–orbit coupling": {"electrons": -0.872, "holes": -1.09}}, "alignment_as_calculated": "of type I, with both carriers in the second layer", "first_layer": {"material": "Cd0.5Mg0.5Te", "cell": "one special quasirandom structure of 32 atoms", "unstrained_a_by_Vegards_law_A": 6.49, "mean_strain_in_plane_percent": 0.57, "strain_along_growth_axis_percent": -0.6, "mean_tensile_stress_in_plane_GPa": 0.4, "mean_bond_lengths_A": {"Cd–Te": 2.834, "Mg–Te": 2.797}, "band_gap_eV": {"HSE06": 2.276, "HSE06 with spin–orbit coupling": 2.039}, "HSE06_valleys_above_conduction_edge_eV": {"Γ": [0.0], "L": [0.84, 0.84, 0.9, 0.91], "X": [1.1, 1.1, 1.1], "Δ": [1.19, 1.19, 1.2]}, "splitting_of_top_two_valence_bands_from_its_parents_under_this_strain_eV": 0.038, "small_cells_own_highest_level_above_the_valence_edge_eV": 0.009, "structure_before_relaxing": {"cell_A": [[9.231, 0.0, 0.0], [0.0, 13.054, 0.0], [0.0, 0.0, 9.147]], "symbols": ["Cd", "Te", "Cd", "Te", "Mg", "Te", "Cd", "Te", "Cd", "Te", "Cd", "Te", "Cd", "Te", "Mg", "Te", "Mg", "Te", "Cd", "Te", "Mg", "Te", "Mg", "Te", "Cd", "Te", "Mg", "Te", "Mg", "Te", "Mg", "Te"], "positions_A": [[0.0, 0.0, 1.143], [0.0, 1.632, 3.43], [2.308, 3.264, 3.43], [2.308, 4.895, 1.143], [0.0, 0.0, 5.717], [0.0, 1.632, 8.004], [2.308, 3.264, 8.004], [2.308, 4.895, 5.717], [0.0, 6.527, 1.143], [0.0, 8.159, 3.43], [2.308, 9.79, 3.43], [2.308, 11.422, 1.143], [0.0, 6.527, 5.717], [0.0, 8.159, 8.004], [2.308, 9.79, 8.004], [2.308, 11.422, 5.717], [4.615, 0.0, 1.143], [4.615, 1.632, 3.43], [6.923, 3.264, 3.43], [6.923, 4.895, 1.143], [4.615, 0.0, 5.717], [4.615, 1.632, 8.004], [6.923, 3.264, 8.004], [6.923, 4.895, 5.717], [4.615, 6.527, 1.143], [4.615, 8.159, 3.43], [6.923, 9.79, 3.43], [6.923, 11.422, 1.143], [4.615, 6.527, 5.717], [4.615, 8.159, 8.004], [6.923, 9.79, 8.004], [6.923, 11.422, 5.717]]}, "structure_after_relaxing": {"cell_A": [[9.231, 0.0, 0.0], [0.0, 13.054, 0.0], [0.0, 0.0, 9.123]], "symbols": ["Cd", "Te", "Cd", "Te", "Mg", "Te", "Cd", "Te", "Cd", "Te", "Cd", "Te", "Cd", "Te", "Mg", "Te", "Mg", "Te", "Cd", "Te", "Mg", "Te", "Mg", "Te", "Cd", "Te", "Mg", "Te", "Mg", "Te", "Mg", "Te"], "positions_A": [[-0.016, -0.026, 1.128], [-0.003, 1.612, 3.439], [2.311, 3.245, 3.421], [2.313, 4.904, 1.134], [-0.001, -0.017, 5.703], [-0.025, 1.636, 7.953], [2.321, 3.23, 7.976], [2.33, 4.919, 5.702], [-0.002, 6.531, 1.136], [-0.02, 8.193, 3.425], [2.319, 9.799, 3.432], [2.331, 11.429, 1.113], [-0.007, 6.52, 5.708], [-0.003, 8.215, 7.982], [2.309, 9.783, 7.98], [2.308, 11.457, 5.738], [4.616, -0.009, 1.138], [4.615, 1.591, 3.422], [6.916, 3.255, 3.427], [6.922, 4.886, 1.116], [4.617, -0.014, 5.705], [4.653, 1.611, 7.983], [6.923, 3.252, 7.981], [6.895, 4.902, 5.731], [4.622, 6.547, 1.129], [4.644, 8.17, 3.45], [6.921, 9.798, 3.438], [6.886, 11.398, 1.145], [4.616, 6.522, 5.703], [4.614, 8.194, 7.944], [6.917, 9.789, 7.981], [6.924, 11.434, 5.709]]}}, "second_layer": {"material": "InSb", "cell": "four atoms", "unstrained_a_by_Vegards_law_A": 6.527, "mean_strain_in_plane_percent": 0.0, "strain_along_growth_axis_percent": 0.0, "mean_tensile_stress_in_plane_GPa": 0.0, "mean_bond_lengths_A": {"In–Sb": 2.826}, "band_gap_eV": {"HSE06": 0.308, "HSE06 with spin–orbit coupling": 0.077}, "HSE06_valleys_above_conduction_edge_eV": {"Γ": [-0.0], "L": [0.74, 0.74, 0.74, 0.74], "Δ": [1.42, 1.42, 1.42], "X": [1.55, 1.55, 1.55]}, "r2SCAN_splitting_of_top_two_valence_bands_eV": 0.0, "structure_before_relaxing": {"cell_A": [[4.615, 0.0, 0.0], [0.0, 6.527, 0.0], [0.0, 0.0, 4.615]], "symbols": ["In", "Sb", "In", "Sb"], "positions_A": [[0.0, 0.0, 1.154], [0.0, 1.632, 3.461], [2.308, 3.264, 3.461], [2.308, 4.895, 1.154]]}, "structure_after_relaxing": {"cell_A": [[4.615, 0.0, 0.0], [0.0, 6.527, 0.0], [0.0, 0.0, 4.615]], "symbols": ["In", "Sb", "In", "Sb"], "positions_A": [[0.0, 0.0, 1.154], [0.0, 1.632, 3.461], [2.308, 3.264, 3.461], [2.308, 4.895, 1.154]]}}, "superlattice_before_relaxing": {"cell_A": [[9.231, 0.0, 0.0], [0.0, 13.054, 0.0], [0.0, 0.0, 36.708]], "symbols": ["Cd", "Te", "Cd", "Te", "Mg", "Te", "Cd", "Te", "Cd", "Te", "Cd", "Te", "Cd", "Te", "Mg", "Te", "Mg", "Te", "Cd", "Te", "Mg", "Te", "Mg", "Te", "Cd", "Te", "Mg", "Te", "Mg", "Te", "Mg", "Te", "Cd", "Te", "Cd", "Te", "Mg", "Te", "Cd", "Te", "Cd", "Te", "Cd", "Te", "Cd", "Te", "Mg", "Te", "Mg", "Te", "Cd", "Te", "Mg", "Te", "Mg", "Te", "Cd", "Te", "Mg", "Te", "Mg", "Te", "Mg", "Te", "In", "Sb", "In", "Sb", "In", "Sb", "In", "Sb", "In", "Sb", "In", "Sb", "In", "Sb", "In", "Sb", "In", "Sb", "In", "Sb", "In", "Sb", "In", "Sb", "In", "Sb", "In", "Sb", "In", "Sb", "In", "Sb", "In", "Sb", "In", "Sb", "In", "Sb", "In", "Sb", "In", "Sb", "In", "Sb", "In", "Sb", "In", "Sb", "In", "Sb", "In", "Sb", "In", "Sb", "In", "Sb", "In", "Sb", "In", "Sb", "In", "Sb", "In", "Sb"], "positions_A": [[9.215, 13.028, 1.128], [9.227, 1.612, 3.439], [2.311, 3.245, 3.421], [2.313, 4.904, 1.134], [9.23, 13.037, 5.703], [9.205, 1.636, 7.953], [2.321, 3.23, 7.976], [2.33, 4.919, 5.702], [9.228, 6.531, 1.136], [9.211, 8.193, 3.425], [2.319, 9.799, 3.432], [2.331, 11.429, 1.113], [9.224, 6.52, 5.708], [9.228, 8.215, 7.982], [2.309, 9.783, 7.98], [2.308, 11.457, 5.738], [4.616, 13.045, 1.138], [4.615, 1.591, 3.422], [6.916, 3.255, 3.427], [6.922, 4.886, 1.116], [4.617, 13.04, 5.705], [4.653, 1.611, 7.983], [6.923, 3.252, 7.981], [6.895, 4.902, 5.731], [4.622, 6.547, 1.129], [4.644, 8.17, 3.45], [6.921, 9.798, 3.438], [6.886, 11.398, 1.145], [4.616, 6.522, 5.703], [4.614, 8.194, 7.944], [6.917, 9.789, 7.981], [6.924, 11.434, 5.709], [9.215, 13.028, 10.251], [9.227, 1.612, 12.563], [2.311, 3.245, 12.544], [2.313, 4.904, 10.257], [9.23, 13.037, 14.826], [9.205, 1.636, 17.076], [2.321, 3.23, 17.099], [2.33, 4.919, 14.825], [9.228, 6.531, 10.26], [9.211, 8.193, 12.548], [2.319, 9.799, 12.556], [2.331, 11.429, 10.236], [9.224, 6.52, 14.832], [9.228, 8.215, 17.105], [2.309, 9.783, 17.103], [2.308, 11.457, 14.861], [4.616, 13.045, 10.261], [4.615, 1.591, 12.545], [6.916, 3.255, 12.55], [6.922, 4.886, 10.239], [4.617, 13.04, 14.828], [4.653, 1.611, 17.106], [6.923, 3.252, 17.105], [6.895, 4.902, 14.855], [4.622, 6.547, 10.252], [4.644, 8.17, 12.574], [6.921, 9.798, 12.562], [6.886, 11.398, 10.268], [4.616, 6.522, 14.826], [4.614, 8.194, 17.067], [6.917, 9.789, 17.104], [6.924, 11.434, 14.832], [0.0, 0.0, 19.4], [0.0, 1.632, 21.708], [2.308, 3.264, 21.708], [2.308, 4.895, 19.4], [0.0, 0.0, 24.016], [0.0, 1.632, 26.323], [2.308, 3.264, 26.323], [2.308, 4.895, 24.016], [0.0, 0.0, 28.631], [0.0, 1.632, 30.939], [2.308, 3.264, 30.939], [2.308, 4.895, 28.631], [0.0, 0.0, 33.246], [0.0, 1.632, 35.554], [2.308, 3.264, 35.554], [2.308, 4.895, 33.246], [0.0, 6.527, 19.4], [0.0, 8.159, 21.708], [2.308, 9.79, 21.708], [2.308, 11.422, 19.4], [0.0, 6.527, 24.016], [0.0, 8.159, 26.323], [2.308, 9.79, 26.323], [2.308, 11.422, 24.016], [0.0, 6.527, 28.631], [0.0, 8.159, 30.939], [2.308, 9.79, 30.939], [2.308, 11.422, 28.631], [0.0, 6.527, 33.246], [0.0, 8.159, 35.554], [2.308, 9.79, 35.554], [2.308, 11.422, 33.246], [4.615, 0.0, 19.4], [4.615, 1.632, 21.708], [6.923, 3.264, 21.708], [6.923, 4.895, 19.4], [4.615, 0.0, 24.016], [4.615, 1.632, 26.323], [6.923, 3.264, 26.323], [6.923, 4.895, 24.016], [4.615, 0.0, 28.631], [4.615, 1.632, 30.939], [6.923, 3.264, 30.939], [6.923, 4.895, 28.631], [4.615, 0.0, 33.246], [4.615, 1.632, 35.554], [6.923, 3.264, 35.554], [6.923, 4.895, 33.246], [4.615, 6.527, 19.4], [4.615, 8.159, 21.708], [6.923, 9.79, 21.708], [6.923, 11.422, 19.4], [4.615, 6.527, 24.016], [4.615, 8.159, 26.323], [6.923, 9.79, 26.323], [6.923, 11.422, 24.016], [4.615, 6.527, 28.631], [4.615, 8.159, 30.939], [6.923, 9.79, 30.939], [6.923, 11.422, 28.631], [4.615, 6.527, 33.246], [4.615, 8.159, 35.554], [6.923, 9.79, 35.554], [6.923, 11.422, 33.246]]}, "superlattice_after_relaxing": {"cell_A": [[9.231, 0.0, 0.0], [0.0, 13.054, 0.0], [0.0, 0.0, 36.708]], "symbols": ["Cd", "Te", "Cd", "Te", "Mg", "Te", "Cd", "Te", "Cd", "Te", "Cd", "Te", "Cd", "Te", "Mg", "Te", "Mg", "Te", "Cd", "Te", "Mg", "Te", "Mg", "Te", "Cd", "Te", "Mg", "Te", "Mg", "Te", "Mg", "Te", "Cd", "Te", "Cd", "Te", "Mg", "Te", "Cd", "Te", "Cd", "Te", "Cd", "Te", "Cd", "Te", "Mg", "Te", "Mg", "Te", "Cd", "Te", "Mg", "Te", "Mg", "Te", "Cd", "Te", "Mg", "Te", "Mg", "Te", "Mg", "Te", "In", "Sb", "In", "Sb", "In", "Sb", "In", "Sb", "In", "Sb", "In", "Sb", "In", "Sb", "In", "Sb", "In", "Sb", "In", "Sb", "In", "Sb", "In", "Sb", "In", "Sb", "In", "Sb", "In", "Sb", "In", "Sb", "In", "Sb", "In", "Sb", "In", "Sb", "In", "Sb", "In", "Sb", "In", "Sb", "In", "Sb", "In", "Sb", "In", "Sb", "In", "Sb", "In", "Sb", "In", "Sb", "In", "Sb", "In", "Sb", "In", "Sb", "In", "Sb"], "positions_A": [[9.221, 13.047, 1.088], [9.229, 1.523, 3.488], [2.31, 3.154, 3.438], [2.311, 4.84, 1.152], [9.224, 12.948, 5.738], [9.199, 1.57, 7.965], [2.317, 3.167, 7.973], [2.336, 4.86, 5.701], [9.23, 6.518, 1.088], [9.203, 8.114, 3.442], [2.316, 9.703, 3.456], [2.323, 11.38, 1.151], [9.221, 6.455, 5.732], [9.226, 8.164, 7.997], [2.314, 9.719, 7.982], [2.311, 11.389, 5.748], [4.623, 12.99, 1.159], [4.615, 1.5, 3.463], [6.919, 3.16, 3.452], [6.921, 4.834, 1.156], [4.624, 12.959, 5.742], [4.652, 1.545, 7.998], [6.918, 3.179, 7.981], [6.889, 4.835, 5.743], [4.617, 6.53, 1.102], [4.65, 8.092, 3.483], [6.92, 9.713, 3.45], [6.906, 11.356, 1.176], [4.62, 6.461, 5.732], [4.616, 8.135, 7.963], [6.913, 9.73, 7.977], [6.922, 11.359, 5.708], [9.218, 12.965, 10.265], [9.227, 1.533, 12.591], [2.312, 3.169, 12.541], [2.309, 4.839, 10.259], [9.226, 12.942, 14.841], [9.217, 1.569, 17.082], [2.312, 3.244, 17.168], [2.335, 4.848, 14.813], [9.224, 6.47, 10.268], [9.201, 8.135, 12.56], [2.319, 9.731, 12.54], [2.338, 11.368, 10.229], [9.225, 6.437, 14.83], [9.228, 8.143, 17.117], [2.316, 9.729, 17.096], [2.31, 11.38, 14.849], [4.62, 12.98, 10.265], [4.614, 1.507, 12.558], [6.913, 3.176, 12.539], [6.922, 4.814, 10.233], [4.621, 12.949, 14.834], [4.635, 1.566, 17.081], [6.926, 3.189, 17.096], [6.89, 4.826, 14.839], [4.623, 6.48, 10.267], [4.65, 8.105, 12.591], [6.916, 9.739, 12.537], [6.884, 11.338, 10.257], [4.617, 6.444, 14.828], [4.617, 8.116, 17.081], [6.914, 9.739, 17.082], [6.922, 11.357, 14.805], [-0.002, -0.035, 19.494], [-0.004, 1.727, 21.695], [2.308, 3.357, 21.703], [2.307, 4.936, 19.372], [-0.0, 0.084, 23.997], [0.0, 1.71, 26.311], [2.308, 3.34, 26.325], [2.308, 4.974, 24.019], [-0.001, 0.078, 28.618], [-0.0, 1.713, 30.924], [2.307, 3.345, 30.939], [2.308, 4.975, 28.63], [0.0, 0.101, 33.243], [-0.001, 1.669, 35.579], [2.328, 3.244, 35.462], [2.308, 4.986, 33.246], [-0.02, 6.513, 19.508], [0.0, 8.263, 21.713], [2.308, 9.904, 21.68], [2.309, 11.426, 19.315], [0.0, 6.608, 24.006], [0.0, 8.239, 26.314], [2.308, 9.87, 26.316], [2.308, 11.504, 24.009], [-0.0, 6.606, 28.62], [-0.0, 8.239, 30.927], [2.308, 9.872, 30.937], [2.308, 11.501, 28.626], [-0.0, 6.622, 33.242], [0.0, 8.194, 35.577], [2.31, 9.791, 35.453], [2.311, 11.526, 33.234], [4.619, -0.033, 19.498], [4.62, 1.729, 21.698], [6.924, 3.375, 21.682], [6.924, 4.892, 19.31], [4.616, 0.084, 24.0], [4.616, 1.709, 26.315], [6.923, 3.341, 26.318], [6.923, 4.974, 24.011], [4.616, 0.079, 28.625], [4.615, 1.714, 30.932], [6.923, 3.346, 30.938], [6.923, 4.974, 28.627], [4.615, 0.118, 33.263], [4.615, 1.623, 35.64], [6.902, 3.244, 35.461], [6.921, 4.987, 33.244], [4.636, 6.512, 19.5], [4.617, 8.263, 21.705], [6.924, 9.903, 21.685], [6.923, 11.418, 19.315], [4.616, 6.608, 23.999], [4.615, 8.238, 26.31], [6.923, 9.87, 26.319], [6.923, 11.504, 24.012], [4.616, 6.606, 28.617], [4.615, 8.239, 30.924], [6.922, 9.872, 30.942], [6.923, 11.5, 28.63], [4.614, 6.621, 33.238], [4.614, 8.188, 35.577], [6.921, 9.79, 35.457], [6.919, 11.527, 33.239]]}, "run_times": ["r²SCAN+rVV10 relaxation of a strained layer in VASP, 2 runs (4 to 32 atoms): 134 to 2,640 s each on 16 vCPUs (AMD EPYC).", "r²SCAN and HSE06 levels of a strained layer in VASP, 2 runs (4 to 32 atoms): 279 to 1,804 s each on 16 vCPUs (AMD EPYC).", "r²SCAN levels of a strained layer, without and with spin–orbit coupling, in VASP, 2 runs (4 to 32 atoms): 91 to 838 s each on 16 vCPUs (AMD EPYC).", "r²SCAN relaxation of the superlattice in VASP (128 atoms): 2,914 s on 60 vCPUs (Intel Xeon)."]}